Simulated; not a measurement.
{"formula": "Na2USn2S6", "space_group": "C2/m", "property": "Bader charges", "method": {"name": "r²SCAN+rVV10, with Bader's analysis of the density", "program": "our DFT code", "known_error": "In our tests on over 100 crystals, our DFT code's and VASP's mean charges of an element differed by 0.01 e in the median, and by about 0.3 e at most, in perchlorates, where our DFT code's match a calculation with all the electrons."}, "notes": ["A Bader charge is not an oxidation state: in a salt it's usually smaller, and in an alloy it also counts how the atoms share the space.", "Our own script averages the atoms' charges, and gives any maximum of the density on a bond between two like atoms of a non-metal or metalloid to those atoms.", "The values leave out spin–orbit coupling.", "The remaining notes are on the crystal's structure and ground state.", "The ground state's two gaps alone don't show whether spin–orbit coupling has inverted the bands.", "With spin–orbit coupling a gap in r²SCAN+rVV10 is usually too narrow, unless the bands are inverted, so it needn't be nearer the real one than the gap without."], "caution": "The crystal's structure or ground state is in some doubt; see the notes after the results.", "values": {"mean_charges_e": {"Na": 0.87, "U": 2.15, "Sn": 1.16, "S": -1.03}, "mean_basin_volumes_Å3": {"Na": 9.4, "U": 17.7, "Sn": 21.5, "S": 31.7}}, "structure": {"cell": {"a": 7.143, "b": 11.965, "c": 6.797, "beta": 110.82}, "sites": [["Na", "4g", 0, 0.1764, 0], ["U", "2c", 0, 0, 0.5], ["Sn", "4h", 0, 0.3309, 0.5], ["S", "4i", 0.2176, 0, 0.2766], ["S", "8j", 0.2289, 0.1574, 0.7249]], "relaxed_in": "r²SCAN+rVV10", "starting_structure": "a calculated one from the Alexandria database"}, "ground_state": {"method": "r²SCAN+rVV10", "program": "our DFT code", "energy_above_hull_meV_per_atom": 90, "magnetic_order": "none"}, "notes_on_the_results": {"notes": ["The remaining notes are on the crystal's structure and ground state.", "At its size, the gap in r²SCAN+rVV10 is typically 20 to 40% too narrow, by our tests, and can be under half the real one."]}, "run_times": {"this_property": ["Our DFT code, r²SCAN+rVV10 single point with Bader charges (11 atoms, 160 k-points): 18 s on 16 vCPUs (Intel Xeon)."]}}